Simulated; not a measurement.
{"formula": "C13H11N3O3", "space_group": "Pc", "property": "refractive index and optical absorption", "method": {"name": "r²SCAN+rVV10 by independent particles, moved to HSE06's gap, without excitons, local fields, phonons or spin–orbit coupling", "program": "dft", "known_error": "In our tests on three crystals of molecules or rare-gas atoms the refractive index was 6 to 9% too high, partly because their relaxed cells are denser than the measured ones."}, "notes": ["Local fields, which are strong in a molecule or a molecular ion, would lower the index most along its bonds, and can halve the birefringence, though they hardly changed a carbonate's.", "The onsets rest on HSE06's gap, which is too narrow in such crystals, and leave out excitons, which lower a real edge and so take back much of that error, or reverse it. In our two tests, that gap lay 0.3 and 0.4 eV above the measured edge of absorption.", "Coordinates of k are in the reciprocal axes of the conventional cell."], "caution": "The crystal's structure or ground state is in some doubt; see the notes after the results.", "values": {"refractive_index_at_long_wavelengths": 2.14, "electronic_permittivity": 4.56, "refractive_index_at_589_nm": 3.24, "refractive_index_at_589_nm_by_polarisation": {"at 30° from c": 1.83, "along b": 2.88, "at 30° from a": 4.45}, "birefringence_at_long_wavelengths": 0.791, "birefringence_at_589_nm": 2.628, "abbe_number": null, "onset_of_direct_absorption_at_1_per_μm_eV": 2.13, "onset_above_band_gap_eV": 0.06, "onset_of_direct_absorption_at_10_per_μm_eV": 2.17, "direct_absorption_at_589_nm_per_μm": 0, "efficiency_of_an_ideal_solar_cell_0.5_μm_thick_by_direct_absorption_percent": 19.1}, "structure": {"cell": {"a": 5.001, "b": 9.683, "c": 11.512, "beta": 90.5}, "sites": [["C", "2a", 0, 0.0014, 0], ["C", "2a", 0.0267, 0.4489, 0.5053], ["C", "2a", 0.0557, 0.4796, 0.1125], ["C", "2a", 0.0919, 0.1801, 0.8569], ["C", "2a", 0.1941, 0.0553, 0.0718], ["C", "2a", 0.1956, 0.3385, 0.4805], ["C", "2a", 0.2613, 0.4797, 0.689], ["C", "2a", 0.2902, 0.2323, 0.9272], ["C", "2a", 0.3448, 0.1709, 0.0359], ["C", "2a", 0.3965, 0.3009, 0.558], ["C", "2a", 0.4322, 0.3723, 0.6621], ["C", "2a", 0.8817, 0.3678, 0.1443], ["C", "2a", 0.9483, 0.0637, 0.8924], ["H", "2a", 0.049, 0.2272, 0.7736], ["H", "2a", 0.1668, 0.282, 0.4001], ["H", "2a", 0.2391, 0.0073, 0.1547], ["H", "2a", 0.285, 0.4647, 0.2704], ["H", "2a", 0.4015, 0.3218, 0.8998], ["H", "2a", 0.5262, 0.2155, 0.5361], ["H", "2a", 0.5926, 0.3432, 0.7209], ["H", "2a", 0.569, 0.176, 0.1878], ["H", "2a", 0.7385, 0.4374, 0.9607], ["H", "2a", 0.9066, 0.3217, 0.2304], ["H", "2a", 0.8876, 0.0884, 0.5262], ["O", "2a", 0.645, 0.1051, 0.3416], ["O", "2a", 0.694, 0.0699, 0.7257], ["O", "2a", 0.8396, 0.4846, 0.4265], ["N", "2a", 0.538, 0.2209, 0.108], ["N", "2a", 0.6971, 0.325, 0.0735], ["N", "2a", 0.7521, -0.0077, 0.3163]], "relaxed_in": "r²SCAN+rVV10", "starting_structure": "a measured one from the Crystallography Open Database"}, "ground_state": {"method": "r²SCAN+rVV10", "program": "dft", "energy_above_hull_meV_per_atom": 341, "magnetic_order": "none"}, "notes_on_the_results": {"notes": ["Every transition is moved up by 0.59 eV, which makes the least direct gap 2.13 eV, as in HSE06. The band gap in HSE06 is 2.08 eV, and without phonons nothing is absorbed between the two.", "The transition across r²SCAN+rVV10's least direct gap, at the zone-boundary point k = (0.5, 0, 0), is weak: its Kane energy 2|p|²/m is 0.99 eV, as a mean over polarisations. No transition at that point up to 3.0 eV higher has a mean Kane energy of 1 eV. But absorption is strong just above that gap, so the transition across the least direct gap doesn't describe the edge.", "Some polarisation reaches 1 per μm at 2.13 eV, and at 2.46 eV all of them do, a spread of 0.33 eV. The first polarisation lies at 29° from a and the last at 28° from c, 89° apart.", "Up to 9 eV, the mean ε₂, smoothed by 0.1 eV, has 8 peaks, of which the lowest in energy and the most prominent are 10 at 2.4 eV, 4.2 at 3.7 eV, 2.6 at 4.3 eV and 3.3 at 5.1 eV.", "The mean index doesn't rise from 656 nm to 486, where it is 2.63 and 2.09, so it has no Abbe number.", "Sunlight (AM1.5G) offers 13.0 mA/cm² above the band gap of 2.08 eV, of which a film 500 nm thick on a mirror, with no reflection at its front, absorbs 11.7 by direct transitions. With only the radiative loss of a perfect absorber with that gap, a film's efficiency would be 19.1%.", "The remaining notes are on the crystal's structure and ground state.", "Its volume ends 8% smaller than in the measured structure from which it began. The calculation leaves out thermal and zero-point expansion.", "In our tests on crystals of molecules, so narrow a gap in r²SCAN+rVV10 was typically 25 to 40% narrower than HSE06's, which may itself be too narrow."]}, "run_times": {"this_property": ["HSE06 single point with band energies (60 atoms, 45 k-points, bands at 8 k-points): 40 s on 32 vCPUs (AMD EPYC).", "r²SCAN+rVV10 single point with independent-particle optics (60 atoms, 36 k-points, 18-point k-mesh for the optics, 235 bands, k·p interpolation between the k-points): 62 s on 16 vCPUs (Intel Xeon).", "r²SCAN+rVV10 single point with independent-particle optics (60 atoms, 36 k-points, 1 k-point for the optics, 77 empty bands): 50 s on 16 vCPUs (Intel Xeon).", "Together these used 51 vCPU-minutes."]}}